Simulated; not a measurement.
{"series": "Exchange of hydroxide, oxide or water for C₃H₆O₃, to give M(IV) with 1 × L-lactate, at a net charge of −1", "what_changes": "the element M", "about": "These values are gathered from the members' own records, and the series may have further members that aren't given here. A pair of members is compared in the methods that have both. The methods disagree on it if two put it in opposite orders, each by more than any stated margin, and it's otherwise too close to tell if one is within that margin. Signs are counted likewise. A percentage is null where the mean size is within the margin. Agreement between methods doesn't show that they're right.", "quantities": [{"quantity": "log₁₀ K of exchange, with 12 outer waters", "methods_and_checks": ["Single points in def2-TZVPD and SMD water, with any CCSD(T) in a local approximation (DLPNO) and near its basis limit, on B3LYP-D4's structures and vibrations of the lowest forms that a learned potential proposed, at 25 °C. Any CCSD(T) has ωB97M-V's outer waters. All methods share their arrangements, which scatter by about 6 kJ/mol a solute, so small differences between members may be chance. We found too few measured constants of this sort to check it. As a rough guide, this is the check of our binding constants. Against 553 binding constants that were measured, or follow from measured constants, ωB97M-V's values with 12 outer waters were 2.5 powers of ten off on average (50% of their mean size), with a mean error of +1.8."], "members": [{"member": "Si", "note": "[SiO(OH)₃]⁻ + C₃H₆O₃ ⇌ [Si(C₃H₄O₃)(OH)₃]⁻ + H₂O.", "ωB97M-V": 6.2, "PBE0-D3(BJ)": 4.0, "r²SCAN-D4": 3.9, "CCSD(T)": 6.2}, {"member": "Ge", "note": "[Ge(OH)₅]⁻ + C₃H₆O₃ ⇌ [Ge(C₃H₄O₃)(OH)₃]⁻ + 2 H₂O.", "ωB97M-V": 8.8, "PBE0-D3(BJ)": 10.4, "r²SCAN-D4": 8.3, "CCSD(T)": 9.5}], "agreement": {"margin": 0.5, "all methods": {"on_each_member's_sign": {"agree": 2, "disagree": 0}, "on_each_pair's_order": {"agree": 1, "disagree": 0}}, "PBE0-D3(BJ) against ωB97M-V": {"on_each_member's_sign": {"agree": 2, "disagree": 0}, "on_each_pair's_order": {"agree": 1, "disagree": 0}, "mean_difference": -0.3, "mean_absolute_difference_as_percent_of_the_mean_size": 25.3, "mean_absolute_difference_in_changes_between_members_as_percent_of_their_mean_size": 146.2}, "r²SCAN-D4 against ωB97M-V": {"on_each_member's_sign": {"agree": 2, "disagree": 0}, "on_each_pair's_order": {"agree": 1, "disagree": 0}, "mean_difference": -1.4, "mean_absolute_difference_as_percent_of_the_mean_size": 18.7, "mean_absolute_difference_in_changes_between_members_as_percent_of_their_mean_size": 69.2}, "CCSD(T) against ωB97M-V": {"on_each_member's_sign": {"agree": 2, "disagree": 0}, "on_each_pair's_order": {"agree": 1, "disagree": 0}, "mean_difference": 0.35, "mean_absolute_difference_as_percent_of_the_mean_size": 4.7, "mean_absolute_difference_in_changes_between_members_as_percent_of_their_mean_size": 26.9}}}, {"quantity": "log₁₀ K of exchange, with no outer waters", "methods_and_checks": ["Single points in def2-TZVPD and SMD water, with any CCSD(T) in a local approximation (DLPNO) and near its basis limit, on B3LYP-D4's structures and vibrations of the lowest forms that a learned potential proposed, at 25 °C. Each species' form was chosen by ωB97M-V, allowing for outer waters, and so needn't be its lowest without them, or in another method. We found too few measured constants of this sort to check it. As a rough guide, this is the check of our binding constants. Against 553 binding constants that were measured, or follow from measured constants, ωB97M-V's values with no outer waters were 9.3 powers of ten off on average (185% of their mean size), with a mean error of +9.3."], "members": [{"member": "Si", "note": "[SiO(OH)₃]⁻ + C₃H₆O₃ ⇌ [Si(C₃H₄O₃)(OH)₃]⁻ + H₂O.", "ωB97M-V": 10.0, "PBE0-D3(BJ)": 9.9, "r²SCAN-D4": 9.9, "LC-ωPBE-D3(BJ)": 10.6, "CCSD(T)": 10.0}, {"member": "Ge", "note": "[Ge(OH)₅]⁻ + C₃H₆O₃ ⇌ [Ge(C₃H₄O₃)(OH)₃]⁻ + 2 H₂O.", "ωB97M-V": 11.6, "PBE0-D3(BJ)": 11.8, "r²SCAN-D4": 11.1, "LC-ωPBE-D3(BJ)": 12.3, "CCSD(T)": 12.3}], "agreement": {"margin": 0.5, "all methods": {"on_each_member's_sign": {"agree": 2, "disagree": 0}, "on_each_pair's_order": {"agree": 1, "disagree": 0}}, "PBE0-D3(BJ) against ωB97M-V": {"on_each_member's_sign": {"agree": 2, "disagree": 0}, "on_each_pair's_order": {"agree": 1, "disagree": 0}, "mean_difference": 0.05, "mean_absolute_difference_as_percent_of_the_mean_size": 1.4, "mean_absolute_difference_in_changes_between_members_as_percent_of_their_mean_size": 18.8}, "r²SCAN-D4 against ωB97M-V": {"on_each_member's_sign": {"agree": 2, "disagree": 0}, "on_each_pair's_order": {"agree": 1, "disagree": 0}, "mean_difference": -0.3, "mean_absolute_difference_as_percent_of_the_mean_size": 2.8, "mean_absolute_difference_in_changes_between_members_as_percent_of_their_mean_size": 25.0}, "LC-ωPBE-D3(BJ) against ωB97M-V": {"on_each_member's_sign": {"agree": 2, "disagree": 0}, "on_each_pair's_order": {"agree": 1, "disagree": 0}, "mean_difference": 0.65, "mean_absolute_difference_as_percent_of_the_mean_size": 6.0, "mean_absolute_difference_in_changes_between_members_as_percent_of_their_mean_size": 6.3}, "CCSD(T) against ωB97M-V": {"on_each_member's_sign": {"agree": 2, "disagree": 0}, "on_each_pair's_order": {"agree": 1, "disagree": 0}, "mean_difference": 0.35, "mean_absolute_difference_as_percent_of_the_mean_size": 3.2, "mean_absolute_difference_in_changes_between_members_as_percent_of_their_mean_size": 43.8}}}, {"quantity": "the product's shortest bond from the centre to that ligand, in Å", "methods_and_checks": ["B3LYP-D4 in C-PCM water, with no outer waters. Each species' form was chosen by ωB97M-V, allowing for outer waters, and so needn't be its lowest without them, or in another method."], "members": [{"member": "Si", "note": "In [Si(C₃H₄O₃)(OH)₃]⁻.", "B3LYP-D4": 1.684}, {"member": "Ge", "note": "In [Ge(C₃H₄O₃)(OH)₃]⁻.", "B3LYP-D4": 1.821}]}]}